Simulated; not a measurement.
{"formula": "BaB2S4", "space_group": "P2_1/c", "property": "effective masses", "method": {"name": "r²SCAN without spin–orbit coupling or phonons, as the bare bands' conductivity masses, averaged over each edge's carriers at 300 K", "program": "The DFT code and BoltzTraP2 26.3.1", "known_error": "In our tests against HSE06 with spin–orbit coupling, r²SCAN's mean masses were 8% off for the electrons of 12 semiconductors and 13% off for the holes of nine, which were mostly too light."}, "notes": ["A carrier's mass is the harmonic mean over directions.", "The distance to the next band is the least at one k-point, among the states within 0.1 eV of the edge.", "The remaining notes are on the crystal's structure and ground state.", "The gap in r²SCAN is typically 20 to 30% too narrow, by our tests."], "caution": "The crystal's structure or ground state is in some doubt; see the notes after the results.", "values": {"electron_mass_mₑ": 1.1, "electron_masses_by_direction_mₑ": {"at 20° from the normal to the bc plane": 0.73, "at 20° from c": 1.2, "along b": 1.8}, "electron_density_of_states_mass_mₑ": 1.1, "effective_density_of_conduction_states_at_300_K_per_cm3": 3e+19, "conduction_bottom_at": "Γ", "distance_to_the_next_conduction_band_eV": 0.02, "hole_mass_mₑ": 1.8, "hole_masses_by_direction_mₑ": {"at 2° from c": 0.7, "at 2° from the normal to the bc plane": 5.1, "along b": 19}, "hole_density_of_states_mass_mₑ": 3.2, "effective_density_of_valence_states_at_300_K_per_cm3": 1.4e+20, "valence_top_at": "Γ", "distance_to_the_next_valence_band_eV": 0.0}, "structure": {"cell": {"a": 6.811, "b": 14.491, "c": 6.16, "beta": 110.57}, "sites": [["Ba", "4e", 0.1889, 0.1027, 0.316], ["B", "4e", 0.2748, 0.7296, 0.8087], ["B", "4e", 0.4625, 0.5848, 0.5594], ["S", "4e", 0.0987, 0.7354, 0.9959], ["S", "4e", 0.2813, 0.0093, 0.8503], ["S", "4e", 0.3611, 0.603, 0.8096], ["S", "4e", 0.4782, 0.1951, 0.0686]], "relaxed_in": "r²SCAN", "starting_structure": "a guess, made by putting other elements into another crystal's structure, and relaxing or resizing it with learned potentials"}, "ground_state": {"method": "r²SCAN", "program": "dft", "energy_above_hull_meV_per_atom": 12, "magnetic_order": "none"}, "notes_on_the_results": {"notes": ["The remaining notes are on the crystal's structure and ground state.", "The crystal lies 12 meV per atom above another structure of this formula, a measured one (COD 1510637) in space group Cc."]}, "run_times": {"this_property": ["r²SCAN single point with band energies, 6 runs (28 atoms, 18 k-points): from 18 s (bands at 38 k-points) to 52 s (bands at 79 k-points) on 16 vCPUs, summing to 4.0 min.", "BoltzTraP2, band interpolation and Boltzmann transport (28 atoms, 7 bands, 569 irreducible k-points): 15 s on 4 vCPUs (AMD EPYC).", "Together these used 66 vCPU-minutes."]}}